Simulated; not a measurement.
{"formula": "SbF3", "space_group": "C2/m", "property": "orbital make-up of the electronic states", "method": {"name": "r²SCAN+rVV10, with Löwdin's projections of the states", "program": "our DFT code", "known_error": "In our tests on 61 crystals, our DFT code and VASP agreed within 0.05 eV on a centre and 1 point on a share nine times in ten, but another choice of orbitals often changes a share by 10 to 60% of itself, and typically moves a centre by 0.1 eV, or by 0.3 for an early metal's d and 0.7 for a metal's p."}, "notes": ["Our DFT code projects the states on free atoms' orbitals, made orthogonal by Löwdin's method, and our own script averages over energy, so counts and shares are approximate.", "A shell's centre is the mean energy of the middle 80% of its filled states, over all its element's atoms, and its marks are the means around their 10% and 90% points. Its count includes its share of the bonds, so a formally empty shell has one too.", "What a shell has below the lowest energy that is counted, as in the 2s bands of N, O and F, is left out, so its count can be short.", "Energies are from the valence-band top, and states are counted down to −12 eV, or −17 for Sb 5s. A shell may have gaps between its marks, so its centre is a mean and needn't be a level. Weight in a distant band can pull a mark far out, and the centre too.", "The shares of the highest filled and the lowest empty state are means over any states that are degenerate with them. Those within 0.3 eV can differ, since a flatter band nearby can outweigh that state.", "The rest of the states lies in shells that aren't named, such as most elements' outer s, or in no orbital, as between the atoms.", "These states are calculated without spin–orbit coupling, which would split Sb 5p.", "The remaining notes are on the crystal's structure and ground state.", "The gap of a halide in r²SCAN+rVV10 is typically 25 to 35% too narrow, by our tests."], "structure": {"cell": {"a": 8.146, "b": 7.089, "c": 4.296, "beta": 90.72}, "sites": [["Sb", "4i", 0.2393, 0, 0.4017], ["F", "4i", 0.0859, 0, 0.742], ["F", "8j", 0.137, 0.3162, 0.3221]], "relaxed_in": "r²SCAN+rVV10", "starting_structure": "a calculated one from the Alexandria database"}, "values": {"filled_shells": {"Sb 5s": {"electrons_per_atom": 1.7, "centre_eV": -4.94, "lower_mark_eV": -8.4, "upper_mark_eV": -0.3}, "Sb 5p": {"electrons_per_atom": 1.1, "centre_eV": -3.62, "lower_mark_eV": -5.2, "upper_mark_eV": -0.4}, "F 2p": {"electrons_per_atom": 5.6, "centre_eV": -3.29, "lower_mark_eV": -5.5, "upper_mark_eV": -1.8}}, "shares_within_0.3_eV_of_the_valence_band_top_percent": {"F 2p": 49, "Sb 5s": 34, "Sb 5p": 15, "the rest": 2}, "shares_within_0.3_eV_of_the_conduction_band_bottom_percent": {"Sb 5p": 76, "F 2p": 11, "the rest": 12}, "shares_of_the_highest_filled_state_percent": {"F 2p": 48, "Sb 5s": 35, "Sb 5p": 15, "the rest": 2}, "shares_of_the_lowest_empty_state_percent": {"Sb 5p": 76, "F 2p": 11, "the rest": 13}}, "ground_state": {"method": "r²SCAN+rVV10", "program": "our DFT code", "energy_above_hull_meV_per_atom": 38, "magnetic_order": "none"}, "notes_on_the_results": {"notes": ["The remaining notes are on the crystal's structure and ground state.", "The crystal lies 38 meV per atom above another structure of this formula, a measured one (COD 1527327) in space group Ama2."]}, "run_times": {"this_property": ["Our DFT code, r²SCAN+rVV10 single point with density of states (8 atoms, 150 k-points, 1,573-point k-mesh for the density of states): 9 s on 16 vCPUs (AMD EPYC)."]}}